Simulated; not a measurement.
{"formula": "YGaS3", "space_group": "Ama2", "property": "point defect", "of": {"defect": "interstitial H"}, "method": {"name": "DD-RSH-CAM supercell at one k-point, with the atoms held where r²SCAN+rVV10 left them after a search in PBEsol, and corrected for its size", "program": "VASP 6.6.1, with our DFT code for the band gap and the permittivities, and pydefect 0.10.1 for the correction", "known_error": "Hydrogen's levels were 0.13 eV from measured ones on average in eight semiconductors."}, "notes": ["Charges from +1 to −1 were calculated, in a supercell of 50 atoms whose images lie 10.0 Å apart. There, at one mean-value k-point, away from Γ, VASP relaxed eleven defect structures with PBEsol, and then, with r²SCAN+rVV10, the best at each charge that the defect held. A relaxation stops, often at its first step in the second functional, once it is predicted to gain under 4 meV more in the first or 8 meV in the second, and that gain is counted. One that runs out of steps may have up to 50 meV left. The size correction (after Kumagai and Oba) uses a static permittivity of 5.8 to 11.4 by axis.", "VASP then ran DD-RSH-CAM on four of the defect's structures and on the perfect cell, with the atoms held. Those are the states that were stable in r²SCAN or might become so, and the hybrid hasn't tested any other charge. The valence-band top is the perfect cell's highest level, moved by r²SCAN's step from its k-point to the true top, and the gap of 3.6 eV is DD-RSH-CAM's by our DFT code. DD-RSH-CAM's share of exact exchange falls from 100% at short range to 20% at long range, which is the inverse of the crystal's electronic permittivity, and is half way between at 0.4 Å.", "Only its likeliest places were calculated, so a lower one may have been missed. Only the nearest neighbours are listed, so longer bonds may be left out.", "The remaining notes are on the crystal's structure and ground state.", "The gap in r²SCAN+rVV10 is typically 20 to 30% too narrow, by our tests."], "structure": {"cell": {"a": 3.861, "b": 20.722, "c": 6.328}, "sites": [["Y", "4b", 0.25, 0.1698, 0], ["Ga", "4b", 0.25, 0.3834, 0.0646], ["S", "4b", 0.25, 0.0713, 0.7063], ["S", "4b", 0.25, 0.2822, 0.2301], ["S", "4b", 0.25, 0.39, 0.7133]], "relaxed_in": "r²SCAN+rVV10", "starting_structure": "a calculated one from the Alexandria database"}, "values": {"host_band_gap_eV": 3.56, "stable_charges": [1, -1], "transition_levels": [{"charges": "+1/-1", "above_valence_band_eV": 2.63, "below_conduction_band_eV": 0.93}]}, "ground_state": {"method": "r²SCAN+rVV10", "program": "our DFT code", "energy_above_hull_meV_per_atom": 63, "magnetic_order": "none"}, "notes_on_the_results": {"notes": ["As the Fermi level rises through the gap, the defect's charge goes from +1 to −1. (+1/−1) lies 2.63 eV above the valence-band top and 0.93 eV below the conduction-band bottom. It takes more than one electron at once (negative U), and there the charge 0 lies 0.70 eV higher.", "Counting from the valence-band top, the study from r²SCAN+rVV10's energies, in HSE06's gap of 2.8 eV, has (+1/−1) at 2.04 eV. That puts (+1/−1) 0.81 eV below HSE06's conduction-band bottom.", "At a charge of +1, it has 1 S at 1.32 Å. At a charge of −1, it has 1 Ga at 1.62 Å and 1 Y at 2.18 Å, and one Ga atom has moved 1.0 Å towards it."]}, "run_times": {"this_property": ["Our DFT code, r²SCAN DFPT permittivity and Born charges with their ground state (10 atoms, 60 k-points, further k-points of its own for the field's response): 20 s on 16 vCPUs (AMD EPYC).", "Our DFT code, RPA@r²SCAN dielectric matrix at one q-point with its ground state (10 atoms, 6 k-points, 1,056 empty bands, 150 eV screening cutoff): 61 s on 16 vCPUs (Intel Xeon).", "Our DFT code, DD-RSH-CAM single point (10 atoms, 36 k-points): 45 s on 16 vCPUs (Intel Xeon).", "Our DFT code, DD-RSH-CAM's screened stand-in single point with band energies (10 atoms, 36 k-points, bands at 1 k-point): 53 s on 16 vCPUs (Intel Xeon).", "Our DFT code, r²SCAN single point, 2 runs (10 atoms): 8 s (36 k-points) and 15 s (144 k-points) on 4 vCPUs (AMD EPYC).", "Our DFT code, r²SCAN single point with band energies, 2 runs (10 atoms, 36 k-points): 12 s (bands at 9 k-points) and 25 s (bands at 61 k-points) on 4 vCPUs (AMD EPYC).", "Our DFT code, HSE06 single point with band energies (10 atoms, 36 k-points, bands at 1 k-point): 29 s on 16 vCPUs (AMD EPYC).", "Our DFT code, r²SCAN single point with band energies (10 atoms, 72 k-points, bands at 4 k-points): 17 s on 4 vCPUs (Intel Xeon).", "Our DFT code, r²SCAN DFPT Γ-point phonons, permittivity and Born charges with their ground state (10 atoms, 60 k-points, further k-points of its own for the field's response): 22 s on 16 vCPUs (AMD EPYC).", "pydefect, finite-size charge corrections, 16 runs: 1 to 3 s each on 4 vCPUs (AMD EPYC), summing to 33 s.", "Its runs, timed or not, include those on the perfect crystal, and the semilocal search for the defect's structures."]}}